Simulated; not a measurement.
{"formula": "Zr2Fe2Ga", "space_group": "P4/mbm", "property": "plasma frequency and Fermi velocity", "method": {"name": "r²SCAN", "program": "The DFT code and BoltzTraP2 26.3.1", "known_error": "In our tests on 28 metals, its plasma frequencies missed the measured ones by 13% in the median and were mostly too high, most of all in the magnets Fe and FeSn, at 1.7 and 2.6 times the measured."}, "notes": ["BoltzTraP2 interpolated the bands from 804 irreducible k-points. The sums over the Fermi surface are at 300 K, without spin–orbit coupling. The plasma frequency is Drude's, unscreened. All electrons are taken to have one mean free path λ, which isn't calculated. Correlations that make electrons heavier are left out.", "These are the figures of the magnetic order that is given, and can change much with that order.", "The remaining notes are on the crystal's structure and ground state.", "r²SCAN puts the magnetic metals Cr, Fe and Co too low in energy beside many of their compounds, so one that has been made can seem unstable, most of all where that element is among its competing phases.", "r²SCAN can give a metal moments that are too large, or that the real one lacks, and can choose the wrong order."], "structure": {"cell": {"a": 6.93, "c": 3.512}, "sites": [["Zr", "4g", 0.1816, 0.6816, 0], ["Fe", "4h", 0.3858, 0.8858, 0.5], ["Ga", "2b", 0, 0, 0.5]], "relaxed_in": "r²SCAN", "starting_structure": "a guess, made by putting other elements into a known structure and scaling its cell"}, "values": {"plasma_frequency_eV": 3.6, "rms_fermi_velocity_1e5_m_per_s": 3.18, "resistivity_times_mean_free_path_1e-16_ohm_m2": 13.4, "lowest_plasma_frequency_eV": 3.17, "highest_plasma_frequency_eV": 4.34, "resistivity_times_mean_free_path_along_best_axis_1e-16_ohm_m2": 9.79, "resistivity_times_mean_free_path_along_worst_axis_1e-16_ohm_m2": 16.3, "spin_polarisation_of_current_percent": 24}, "ground_state": {"method": "r²SCAN", "program": "dft", "energy_above_hull_meV_per_atom": 227, "magnetic_order": "ferromagnetic"}, "notes_on_the_results": {"notes": ["The plasma frequency is 3.17 eV in the ab plane and 4.34 along c, with a root mean square of 3.60.", "The resistivity times λ is 16.3 × 10⁻¹⁶ Ω m² in the ab plane and 9.79 along c, with a harmonic mean of 13.4.", "The mean plasma frequency is 2.84 eV for the majority spin and 2.22 eV for the minority spin, which add in squares. In these sums the two spins have 0.36 and 0.47 states per eV and atom, with root-mean-square velocities of 3.79 and 2.61 × 10⁵ m/s. With one relaxation time, the current's spin polarisation is 24%, in favour of the majority spin."]}, "run_times": {"this_property": ["r²SCAN single point with band energies, 8 runs (10 atoms, 512 k-points, spin-polarised): from 17 s (bands at 60 k-points) to 44 s (bands at 320 k-points) on 16 vCPUs (AMD EPYC), summing to 4.1 min.", "BoltzTraP2, band interpolation and Boltzmann transport, 4 runs (10 atoms, 17 bands): from 5 s (60 irreducible k-points) to 9 s (804 irreducible k-points) on 4 vCPUs (AMD EPYC), summing to 25 s.", "Together these used 68 vCPU-minutes."]}}